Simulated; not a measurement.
{"formula": "BaPdIn2Si", "space_group": "I4mm", "property": "optical response and colour of a metal", "method": {"name": "r²SCAN", "program": "dft", "known_error": "In our tests on 21 metals, its reflectance near 633 nm missed the measured one by 4 percentage points in the median, but by 19 to 28 in copper, TiN and AuAl₂, and in an earlier test by 38 in VN."}, "notes": ["The spectrum is that of independent particles, without local fields or spin–orbit coupling. The free electrons' damping isn't calculated, but taken as 0.1 eV. The transitions between bands are smeared by 0.1 eV, and their lifetimes, which would smooth peaks and dips, are left out.", "A reflectance is a flat surface's at normal incidence, and the colour is that of its mirror reflection in daylight. They and ε are means over polarisations. The film is free-standing and has that mean ε, and the sunlight is AM1.5G. The sphere is far smaller than the wavelength, and a value for a range is a mean over photon energy.", "The lowest plasmon is taken as the first energy at which ε₁ rises through zero with an ε₂ under 2, or under 5 if that zero is sharp. The strongest peak of energy loss can lie far higher. Over 8 eV ε₁ often grazes zero, so the plasmon can be many eV wide, and another zero could have counted. Its energy hasn't been tested against measurement."], "structure": {"cell": {"a": 4.62, "c": 11.453}, "sites": [["Ba", "2a", 0, 0, 0], ["Pd", "2a", 0, 0, 0.3788], ["In", "4b", 0, 0.5, 0.2473], ["Si", "2a", 0, 0, 0.5905]], "relaxed_in": "r²SCAN", "starting_structure": "a calculated one from the Open Quantum Materials Database"}, "values": {"unscreened_plasma_energy_of_free_electrons_eV": 5.03, "least_unscreened_plasma_energy_over_polarisations_eV": 4.67, "polarisation_of_plasmon_and_onset": "across c", "lowest_plasmon_eV": 11.71, "interband_onset_eV": null, "reflectance_percent": {"450 nm": 55, "550 nm": 57, "633 nm": 53, "650 nm": 53}, "permittivity_at_633_nm": {"ε1": 2.2, "ε2": 22}, "interband_ε2": {"0.5 eV": 30, "0.75 eV": 13, "1 eV": 11, "1.25 eV": 17, "1.5 eV": 16, "2 eV": 22, "3 eV": 11, "5 eV": 5.7}, "colour_CIELAB": {"L*": 80, "a*": -3, "b*": 1, "C*": 3}, "sunlight_absorbed_by_an_opaque_piece_percent": 43, "daylight_through_a_10_nm_film_percent": 22, "width_of_hyperbolic_range_eV": 0.0, "absorption_of_a_small_sphere_in_water_um2_per_um3": {"400 to 700 nm": 16, "700 to 1350 nm": 7.5}, "mean_interband_ε2_from_800_to_2500_nm": 15}, "ground_state": {"method": "r²SCAN", "program": "dft", "energy_above_hull_meV_per_atom": 56, "magnetic_order": "none"}, "notes_on_the_results": {"notes": ["The free electrons' plasma energy is 5.03 eV (5.2 across c and 4.7 along c). The plasmon is given for light polarised across c, where the crystal conducts best. That polarisation's ε₁ first rises through zero at 1.15 eV, but with an ε₂ of 16 that is too damped to count as a plasmon. The lowest zero that is sharp, or has little loss, is the plasmon at 11.71 eV.", "Up to 8 eV, the mean ε₂ of the transitions between bands has a local peak of 22 at 2.0 eV. For light polarised across c, the ε₂ of the transitions between bands is already over 1 at 0.3 eV, the lowest energy that is looked at, so no onset is given. A clear window, in which it stays under 1 just above the plasmon, is looked for only where the plasmon lies under 5 eV.", "At 633 nm, depending on the polarisation, it reflects 56% across c and 47% along c, a contrast of 9 points.", "Between 0.5 and 5 eV, a small sphere of it in water absorbs with its most prominent peak at 1.07 eV, where its cross-section for each volume is 8.3 μm² per μm³ and ε is −2.7 + 12i for the polarisation that absorbs most. By 5 eV that cross-section has risen further, to 88. The sphere's plasmon needs ε₁ near −3.5 and a small ε₂.", "From 2.02 eV to 2.64 eV, ε₁ is negative for one polarisation and positive for another, and that is the widest of several such stretches. But to count as hyperbolic it has to be larger in size than ε₂ in both, and no such range is 0.05 eV wide. Within that stretch it comes nearest at 2.21 eV, where ε is −5.3 + 23i across c and 3.8 + 17i along c."]}, "run_times": {"this_property": ["r²SCAN single point with independent-particle optics (5 atoms, 512 k-points, 75 bands, k·p interpolation between the k-points): 47 s on 4 vCPUs (AMD EPYC)."]}}